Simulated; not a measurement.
{"formula": "C7H7MgNO6", "space_group": "C2/c", "property": "electric field gradients and quadrupole couplings", "method": {"name": "r²SCAN+rVV10", "program": "dft", "known_error": "In our tests on 74 crystals, 83 quadrupole couplings of various elements lay typically 10% from the measured ones, and within 25% four times in five, though small ones can be far off."}, "notes": ["The gradients are for atoms at rest. Vzz is the tensor's principal value of largest size. A coupling is the size of eQVzz/h, for the isotope's tabulated quadrupole moment Q (Stone, IAEA, INDC(NDS)-0833, 2021). A site's number counts its element's sites in the structure's order.", "Our tests had no ²H, and no ¹⁴N in a molecule. Where water or a CH₃, NH₃ or NH₄ group turns, a measured coupling is an average, and can be far smaller.", "The remaining notes are on the crystal's structure and ground state.", "The gap in r²SCAN+rVV10 is typically 20 to 30% too narrow, by our tests."], "structure": {"cell": {"a": 9.878, "b": 12.023, "c": 7.066, "beta": 107.09}, "sites": [["N", "4e", 0, 0.1515, 0.25], ["H", "4e", 0, 0.8289, 0.25], ["H", "8f", 0.0757, 0.3992, 0.6255], ["H", "8f", 0.1184, 0.2743, 0.61], ["H", "8f", 0.1974, 0.1419, 0.2089], ["Mg", "4e", 0, 0.3415, 0.25], ["C", "4e", 0, 0.9191, 0.25], ["C", "8f", 0.1111, 0.0937, 0.2314], ["C", "8f", 0.1183, 0.0219, 0.7381], ["C", "8f", 0.2487, 0.4211, 0.2673], ["O", "8f", 0.047, 0.3308, 0.5479], ["O", "8f", 0.139, 0.4788, 0.2522], ["O", "8f", 0.2459, 0.317, 0.2851]], "relaxed_in": "r²SCAN+rVV10", "starting_structure": "a measured one from the Crystallography Open Database"}, "values": {"sites": {"N": {"Vzz_1e21_V_per_m2": -8.25, "asymmetry": 0.24, "Vzz_axis": "along b", "isotope": "14N", "quadrupole_coupling_size_MHz": 4.08, "highest_NQR_line_MHz": 3.3}, "H1": {"Vzz_1e21_V_per_m2": 2.74, "asymmetry": 0.04, "isotope": "2H", "quadrupole_coupling_size_MHz": 0.189, "highest_NQR_line_MHz": 0.144}, "H2": {"Vzz_1e21_V_per_m2": 3.3, "asymmetry": 0.13, "isotope": "2H", "quadrupole_coupling_size_MHz": 0.228, "highest_NQR_line_MHz": 0.179}, "H3": {"Vzz_1e21_V_per_m2": 3.21, "asymmetry": 0.14, "isotope": "2H", "quadrupole_coupling_size_MHz": 0.222, "highest_NQR_line_MHz": 0.174}, "H4": {"Vzz_1e21_V_per_m2": 2.81, "asymmetry": 0.04, "isotope": "2H", "quadrupole_coupling_size_MHz": 0.194, "highest_NQR_line_MHz": 0.147}, "Mg": {"Vzz_1e21_V_per_m2": -1.97, "asymmetry": 0.79, "isotope": "25Mg", "quadrupole_coupling_size_MHz": 9.5, "highest_NQR_line_MHz": 2.6}, "C1": {"Vzz_1e21_V_per_m2": 4.49, "asymmetry": 0.09}, "C2": {"Vzz_1e21_V_per_m2": 3.86, "asymmetry": 0.64}, "C3": {"Vzz_1e21_V_per_m2": 2.42, "asymmetry": 0.36}, "C4": {"Vzz_1e21_V_per_m2": 3.64, "asymmetry": 0.22}, "O1": {"Vzz_1e21_V_per_m2": -13.0, "asymmetry": 0.78, "isotope": "17O", "quadrupole_coupling_size_MHz": 8.07, "highest_NQR_line_MHz": 2.22}, "O2": {"Vzz_1e21_V_per_m2": -11.5, "asymmetry": 0.71, "isotope": "17O", "quadrupole_coupling_size_MHz": 7.1, "highest_NQR_line_MHz": 1.97}, "O3": {"Vzz_1e21_V_per_m2": -11.5, "asymmetry": 0.65, "isotope": "17O", "quadrupole_coupling_size_MHz": 7.13, "highest_NQR_line_MHz": 2.0}}}, "ground_state": {"method": "r²SCAN+rVV10", "program": "dft", "energy_above_hull_meV_per_atom": 145, "magnetic_order": "none"}, "notes_on_the_results": {"notes": ["By Löwdin's projections, N's p orbital along the axis of Vzz holds 1.61 electrons, and the two across it 1.17 each on average. These counts move charge from anions to cations, so they compare only between sites with like neighbours, and to about 0.03 electron. In our tests such counts followed large changes of a gradient, but not always those of about 10%."]}, "run_times": {"this_property": ["r²SCAN+rVV10 single point with electric field gradients (44 atoms, 96 k-points): 21 s on 16 vCPUs (AMD EPYC).", "r²SCAN+rVV10 single point (44 atoms, 96 k-points): 23 s on 16 vCPUs (AMD EPYC).", "Together these used 12 vCPU-minutes."]}}